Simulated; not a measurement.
{"formula": "Ni0.5Pt0.5Si", "space_group": "Pnma", "property": "random alloy", "of": {"alloy": "Ni1-xPtxSi", "x": 0.5}, "method": {"name": "r²SCAN on a special quasirandom cell of 64 atoms, at 0 K and without the entropy of mixing", "program": "The DFT code, and icet 4.0 for the arrangement", "known_error": "We have no test on such alloys, and in our tests on six alloys of two metals, the mixing energy missed the measured or fitted one by 17 meV per atom on average, and by 48 in Cu–Au."}, "notes": ["Neither end member was found to have moments, and the cell was calculated without spin.", "The formation energy is relative to ferromagnetic fcc Ni, fcc Pt and diamond Si."], "values": {"mixing_energy_meV_per_atom": 9.5, "interaction_parameter_eV_per_shared_site": 0.076, "formation_energy_eV_per_atom": -0.573, "density_g_per_cm3": 9.48, "volume_Å3_per_atom": 13.57, "volume_above_vegards_law_percent": 1.0}, "structure": {"cell": {"a": 5.369, "b": 3.472, "c": 5.822}, "sites": [[{"Ni": 0.5, "Pt": 0.5}, "4c", 0.0009, 0.25, 0.1923], ["Si", "4c", 0.1774, 0.25, 0.5801]], "relaxed_in": "r²SCAN", "starting_structure": "one between the relaxed NiSi and PtSi, both begun in the structure of NiSi, which is a measured one from the Crystallography Open Database"}, "ground_state": {"method": "r²SCAN", "program": "dft", "energy_above_hull_meV_per_atom": 16}, "notes_on_the_results": {"notes": ["Among measured and predicted phases the hull is of NiPtSi2 (P2_1/m), and lies 6 meV per atom below the end members in this structure, from which the mixing energy is taken.", "The mixing energy takes the end members on the cell's own k-points, and would be 9.5 meV per atom with them on their usual meshes. In our tests on small cells of metals, the k-points left errors of up to 4 meV per atom in the mixing energy.", "The structure is the supercell's average, in NiSi's symmetry, and the atoms lie up to 0.17 Å from its sites. A learned potential took the relaxation's first steps, and DFT finished it.", "The crystal lies 16 meV per atom above another structure of this formula, one built by analogy with a form of NiPtGe₂, in space group P2_1/m. That structure has a formation energy of −0.589 eV per atom and 13.5 Å³ per atom, and is listed with 8 atoms in its primitive cell. On its own mesh of k-points, that structure's gap is zero in r²SCAN."]}, "run_times": {"this_property": ["r²SCAN single point, 12 runs (8 atoms): from 5 s (350 k-points, light settings) to 1.7 min (960 k-points) on 4 vCPUs, summing to 7.2 min.", "r²SCAN single point (64 atoms, 120 k-points): 11 min on 16 vCPUs (AMD EPYC).", "r²SCAN relaxation, 3 runs: from 28 s (8 atoms, 320 k-points, 8 steps) to 29 min (64 atoms, 4×4×4 k-mesh, 5 steps) on 16 vCPUs, summing to 30 min.", "r²SCAN single point with band energies, 2 runs (8 atoms): 8 s (480 k-points, bands at 390 k-points) and 15 s (400 k-points, bands at 307 k-points) on 16 vCPUs.", "The learned potential PET-MAD, first guess at the structure, which DFT may not use (8 atoms): 12 s on 4 vCPUs (AMD EPYC).", "The learned potential PET-MAD, relaxations of the shaken end members, with the choice of their supercell (64 atoms): 36 s on 4 vCPUs (AMD EPYC).", "icet and the learned potential PET-MAD, search for a special quasirandom structure, and its relaxation to start DFT from (64 atoms): 95 s on 4 vCPUs (AMD EPYC).", "Together these used 12 vCPU-hours.", "Its runs, timed or not, include those on its pure end members."]}}